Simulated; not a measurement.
{"material": "amorphous SiO₂/largely crystalline HfO₂ with an oxide layer of 75% In and 25% Mg", "family": "dipole layers between amorphous silica and largely crystalline hafnia", "design": {"dopant": "Mg", "codopant": "In", "share": 75}, "added_cations_1e14_per_cm2": {"In": 5.44, "Mg": 1.81}, "method": "Learned potentials made this structure. NEP89 quenched the two films, and PET-MAD relaxed them, and then, with every mass set to 25 u, melted the middle of the stack at 5000 K, held it at 3200 K for 4.5 ps, cooled it to 1400 K in 9 ps and then to 100 K, and relaxed it. r²SCAN at 500 eV (PAW, Γ point, dipole correction) then relaxed it for up to 12 steps, towards 0.12 eV/Å. Atoms tagged 0 stayed where the potentials put them, and those tagged 2 moved as one body. The undoped stacks' and crystalline oxides' values were calculated beforehand in the DFT code, with the same PAW files. A threshold shift is the vacuum step of a blank, which is the same stack with a layer of HfO₂, less this stack's.", "check_against_measurements": "This method missed its check: for six elements, differences between mean shifts were 0.32 V off, where 0.25 was allowed and predicting no change gives 0.44. That supports a large change's direction, and not its size. The other quantities are unchecked. No measured shift was compared for In.", "limits": "There is no silicon channel, gate metal or fixed charge, and the layer was put at the interface by hand. The potentials have no explicit long-range electrostatics. PET-MAD's energies favour large dipoles more than r²SCAN's do, so it probably exaggerates differences between layers. The slab's free faces can set its gap. The melt's height is fixed by an assumed volume for each oxide, which the added thickness mostly repeats.", "note": "This is one small glass. Its step scatters from glass to glass by 0.6 to 1.2 V, depending on the layer, so only the mean of many is a prediction. A state's shares are as the DFT code divides it among the atoms, and another division would give other shares.", "zero_of_the_shifts": "The blank only adds HfO₂ to HfO₂, which should shift nothing, yet its vacuum step lies 0.26 ± 0.05 V from that of the stack with no layer, for an unknown cause. So the zero of these shifts is unsure by about that much, and those from the blank were mostly more negative than the measured ones.", "threshold_shift_of_all_cells_V": {"mean": -0.276, "standard_error": 0.065, "cells": 128, "mean_from_the_stack_with_no_layer": -0.012}, "r2SCAN": {"vacuum_step_hafnia_less_silica_eV": -0.901, "slab_gap_eV": 3.246, "highest_filled_state_shares": {"Si": 0.0, "O": 0.95, "Hf": 0.05, "Mg": 0.0, "In": 0.0}, "lowest_empty_state_shares": {"Si": 0.03, "O": 0.55, "Hf": 0.11, "Mg": 0.01, "In": 0.3}, "threshold_shift_V": -0.627, "largest_force_left_eV_per_angstrom": 0.077, "dopants": {"In": {"effective_coordination_number": 5.05, "oxygen_bond_angstrom": 2.142, "share_of_its_oxygens_on_Si": 0.3, "share_of_its_oxygens_on_Hf": 0.78}, "Mg": {"effective_coordination_number": 4.06, "oxygen_bond_angstrom": 2.018, "share_of_its_oxygens_on_Si": 0.38, "share_of_its_oxygens_on_Hf": 0.75}}, "Si_O_Si_bridges": 43, "oxygens_on_one_Si": 10, "O_O_bonds": 0}, "structure_from_the_learned_potentials": {"cell_angstrom": [10.5, 10.5, 29.0], "elements": "Si O O O O O O O O O Si O Si O O Si Si Si O O O O Si O O O O O Si O O Si O O O Si Si O O O O O O O O Si O Si O O Si Si Si O Si Si Si Si O O Si O O Si O O O Si O O Si O O O Hf Hf Hf O O Hf Hf O O O O Hf O O O Hf O O Hf O O O Hf O O Hf Hf Hf O Hf O O O O Hf O Hf O O O Hf Hf O O O O Hf O Hf O Hf O O O O Hf O O O O O O O Hf O O O O Hf Hf Mg In O O Mg O O In In O O In O O O O In O In", "tags": "1011111110001011000010010010010011111100010010001011111110001100110001112112111111112222111212121212212112212222211121222121221212221121112112221111111111111111111", "positions_angstrom": [[5.951, 4.531, 12.354], [1.604, 3.578, 8.834], [9.128, 1.548, 9.77], [2.455, 3.26, 11.361], [6.439, 8.507, 12.622], [5.668, 0.394, 13.432], [5.055, 5.472, 13.286], [5.68, 4.758, 10.748], [5.179, 9.88, 10.972], [5.848, 6.997, 9.197], [1.526, 3.075, 7.301], [8.261, 9.441, 5.57], [6.088, 1.846, 13.969], [1.726, 1.472, 7.236], [9.02, 8.236, 12.238], [7.828, 8.377, 13.377], [8.939, 3.014, 6.216], [4.393, 4.19, 7.243], [9.164, 0.213, 7.693], [5.529, 4.785, 6.184], [3.669, 1.356, 10.214], [5.599, 0.946, 6.398], [9.341, 0.075, 6.075], [9.432, 0.856, 12.249], [7.541, 5.536, 7.754], [2.897, 3.779, 6.637], [2.932, 1.044, 12.822], [0.413, 10.182, 5.813], [8.28, 0.438, 9.013], [7.789, 6.985, 14.186], [4.138, 5.215, 8.476], [7.196, 8.347, 6.202], [10.348, 3.255, 11.038], [8.089, 9.658, 10.02], [0.018, 8.983, 10.285], [10.119, 1.647, 11.028], [1.45, 8.886, 9.543], [5.459, 2.214, 15.458], [1.435, 9.415, 8.053], [3.192, 10.084, 6.165], [8.231, 4.339, 5.512], [7.555, 4.878, 12.586], [5.116, 2.912, 7.939], [6.744, 0.899, 8.728], [8.476, 7.068, 9.91], [7.1, 5.345, 6.194], [7.702, 2.66, 7.24], [7.386, 6.855, 8.698], [2.729, 9.472, 10.327], [7.171, 6.848, 5.514], [1.247, 3.818, 10.429], [4.859, 5.817, 9.808], [2.582, 1.637, 11.408], [5.801, 2.965, 12.832], [4.053, 10.328, 9.92], [9.018, 8.467, 10.578], [5.25, 9.601, 12.547], [1.708, 10.411, 6.797], [7.702, 8.119, 7.731], [9.097, 1.572, 5.424], [2.113, 6.602, 10.925], [1.858, 7.242, 12.425], [4.488, 10.1, 8.394], [6.295, 1.896, 7.537], [1.733, 7.312, 9.528], [1.129, 1.079, 10.809], [5.653, 8.899, 6.22], [4.717, 10.113, 6.785], [10.487, 3.394, 6.727], [1.142, 5.352, 10.84], [8.209, 5.434, 13.943], [3.731, 6.395, 10.837], [4.805, 6.075, 23.576], [0.609, 5.281, 17.277], [2.82, 5.709, 16.768], [6.243, 9.578, 22.049], [9.784, 1.732, 17.952], [4.444, 4.72, 16.286], [9.597, 0.262, 16.357], [6.11, 0.799, 18.923], [2.374, 7.965, 19.47], [9.509, 3.447, 19.09], [4.172, 1.556, 18.491], [6.418, 5.998, 19.953], [2.363, 6.077, 23.524], [0.993, 2.577, 22.044], [10.055, 9.577, 23.575], [5.129, 0.828, 21.758], [3.622, 9.524, 18.885], [0.428, 3.904, 15.242], [1.177, 0.874, 17.838], [10.378, 7.827, 21.761], [4.49, 8.801, 17.08], [5.13, 7.826, 21.762], [1.276, 2.438, 19.888], [10.379, 4.328, 21.76], [9.524, 0.678, 14.192], [2.363, 2.578, 23.517], [9.85, 5.351, 14.046], [8.909, 4.326, 23.153], [6.246, 2.577, 22.054], [7.607, 4.329, 19.45], [10.055, 6.076, 23.575], [7.354, 7.724, 19.344], [1.29, 9.632, 19.974], [5.129, 4.326, 21.761], [2.404, 0.825, 21.562], [8.835, 8.641, 18.307], [0.994, 6.078, 22.049], [2.363, 9.581, 23.522], [3.657, 4.325, 23.15], [7.614, 2.58, 23.531], [7.657, 4.322, 21.569], [6.727, 4.231, 17.671], [1.024, 4.355, 19.191], [10.042, 7.056, 17.714], [7.656, 0.832, 21.569], [8.711, 6.098, 18.919], [7.656, 7.827, 21.568], [4.804, 9.576, 23.573], [3.657, 0.825, 23.147], [6.46, 2.604, 19.919], [6.243, 6.076, 22.051], [6.446, 7.628, 17.474], [3.658, 7.825, 23.151], [7.614, 9.58, 23.522], [6.411, 9.543, 19.878], [2.407, 4.328, 21.563], [7.79, 1.425, 17.936], [8.908, 7.826, 23.152], [10.057, 2.576, 23.573], [10.378, 0.826, 21.757], [1.232, 8.119, 17.776], [9.599, 3.04, 16.5], [4.804, 2.574, 23.576], [8.148, 9.526, 14.449], [3.066, 9.756, 15.972], [2.439, 0.757, 19.422], [7.614, 6.078, 23.524], [1.936, 6.234, 14.961], [1.1, 6.259, 19.85], [2.406, 7.826, 21.567], [0.994, 9.577, 22.048], [8.909, 0.826, 23.152], [2.661, 10.128, 14.002], [0.379, 7.397, 14.064], [7.705, 1.808, 14.423], [2.748, 4.259, 18.309], [8.037, 9.372, 16.557], [5.981, 10.162, 17.179], [3.969, 8.891, 13.228], [3.886, 2.822, 16.86], [3.668, 6.863, 13.711], [4.454, 7.235, 15.685], [2.209, 3.534, 15.849], [0.989, 9.737, 16.454], [7.51, 4.762, 15.244], [9.782, 7.689, 15.893], [0.696, 9.599, 14.303], [0.208, 2.263, 14.255], [6.108, 5.899, 16.384], [3.602, 7.052, 18.131], [7.401, 2.878, 16.259]]}, "structure_after_r2SCAN": {"cell_angstrom": [10.5, 10.5, 29.0], "elements": "Si O O O O O O O O O Si O Si O O Si Si Si O O O O Si O O O O O Si O O Si O O O Si Si O O O O O O O O Si O Si O O Si Si Si O Si Si Si Si O O Si O O Si O O O Si O O Si O O O Hf Hf Hf O O Hf Hf O O O O Hf O O O Hf O O Hf O O O Hf O O Hf Hf Hf O Hf O O O O Hf O Hf O O O Hf Hf O O O O Hf O Hf O Hf O O O O Hf O O O O O O O Hf O O O O Hf Hf Mg In O O Mg O O In In O O In O O O O In O In", "tags": "1011111110001011000010010010010011111100010010001011111110001100110001112112111111112222111212121212212112212222211121222121221212221121112112221111111111111111111", "positions_angstrom": [[6.225, 4.501, 12.194], [1.604, 3.578, 8.834], [9.115, 1.612, 9.706], [2.444, 3.384, 11.325], [6.666, 8.585, 12.475], [5.828, 0.414, 13.367], [5.364, 5.446, 13.154], [5.857, 4.69, 10.602], [5.316, 10.031, 10.872], [5.848, 6.997, 9.197], [1.526, 3.075, 7.301], [8.261, 9.441, 5.57], [6.342, 1.855, 13.853], [1.726, 1.472, 7.236], [9.205, 8.206, 12.202], [8.0, 8.385, 13.326], [8.939, 3.014, 6.216], [4.393, 4.19, 7.243], [9.164, 0.213, 7.693], [5.529, 4.785, 6.184], [3.703, 1.473, 10.131], [5.599, 0.946, 6.398], [9.341, 0.075, 6.075], [9.481, 0.848, 12.119], [7.541, 5.536, 7.754], [2.897, 3.779, 6.637], [3.036, 1.16, 12.713], [0.413, 10.182, 5.813], [8.28, 0.438, 9.013], [7.893, 6.944, 14.051], [4.138, 5.215, 8.476], [7.196, 8.347, 6.202], [10.325, 3.34, 11.002], [8.238, 9.654, 10.02], [0.168, 8.76, 10.235], [10.129, 1.724, 10.943], [1.606, 8.866, 9.517], [5.715, 2.297, 15.307], [1.435, 9.415, 8.053], [3.192, 10.084, 6.165], [8.231, 4.339, 5.512], [7.819, 4.909, 12.329], [5.116, 2.912, 7.939], [6.744, 0.899, 8.728], [8.488, 7.052, 9.898], [7.1, 5.345, 6.194], [7.702, 2.66, 7.24], [7.386, 6.855, 8.698], [2.773, 9.602, 10.348], [7.171, 6.848, 5.514], [1.22, 3.905, 10.392], [4.938, 5.751, 9.78], [2.615, 1.759, 11.328], [6.12, 2.938, 12.668], [4.103, 10.437, 9.906], [9.131, 8.415, 10.541], [5.458, 9.656, 12.42], [1.708, 10.411, 6.797], [7.702, 8.119, 7.731], [9.097, 1.572, 5.424], [2.25, 6.593, 10.809], [2.018, 7.33, 12.234], [4.488, 10.1, 8.394], [6.295, 1.896, 7.537], [2.142, 7.36, 9.398], [1.159, 1.205, 10.728], [5.653, 8.899, 6.22], [4.717, 10.113, 6.785], [10.487, 3.394, 6.727], [1.125, 5.474, 10.667], [8.461, 5.44, 13.704], [3.836, 6.214, 10.894], [5.071, 6.184, 23.292], [0.86, 5.365, 17.034], [3.033, 5.757, 16.529], [6.509, 9.687, 21.765], [10.122, 1.812, 17.833], [4.686, 4.832, 16.068], [9.895, 0.362, 16.188], [6.364, 0.905, 18.708], [2.604, 8.081, 19.186], [9.726, 3.569, 18.848], [4.444, 1.669, 18.262], [6.655, 6.105, 19.685], [2.629, 6.186, 23.24], [1.259, 2.686, 21.76], [10.321, 9.686, 23.291], [5.395, 0.937, 21.474], [3.868, 9.614, 18.612], [0.652, 3.936, 15.002], [1.532, 1.006, 17.523], [10.644, 7.936, 21.477], [4.771, 8.854, 16.805], [5.396, 7.935, 21.478], [1.419, 2.486, 19.569], [10.645, 4.437, 21.476], [9.784, 0.666, 14.038], [2.629, 2.687, 23.233], [10.097, 5.39, 13.773], [9.175, 4.435, 22.868], [6.512, 2.686, 21.77], [7.846, 4.463, 19.178], [10.321, 6.186, 23.291], [7.592, 7.816, 19.064], [1.536, 9.754, 19.687], [5.395, 4.435, 21.477], [2.67, 0.934, 21.278], [9.049, 8.74, 17.99], [1.26, 6.187, 21.765], [2.629, 9.69, 23.238], [3.923, 4.434, 22.866], [7.88, 2.689, 23.247], [7.923, 4.432, 21.284], [7.009, 4.346, 17.391], [1.241, 4.466, 18.931], [10.249, 7.157, 17.405], [7.922, 0.941, 21.284], [8.96, 6.207, 18.665], [7.922, 7.936, 21.284], [5.07, 9.685, 23.289], [3.923, 0.934, 22.863], [6.723, 2.72, 19.638], [6.509, 6.185, 21.767], [6.625, 7.68, 17.268], [3.924, 7.934, 22.867], [7.88, 9.689, 23.238], [6.663, 9.638, 19.614], [2.673, 4.438, 21.279], [8.11, 1.412, 17.736], [9.174, 7.935, 22.867], [10.323, 2.685, 23.288], [10.644, 0.935, 21.473], [1.415, 8.229, 17.534], [9.938, 3.076, 16.341], [5.07, 2.683, 23.292], [8.339, 9.529, 14.388], [3.324, 9.782, 15.706], [2.724, 0.857, 19.144], [7.88, 6.187, 23.24], [2.25, 6.332, 14.715], [1.373, 6.359, 19.587], [2.672, 7.936, 21.283], [1.26, 9.686, 21.764], [9.175, 0.936, 22.868], [2.864, 10.142, 13.766], [0.627, 7.432, 13.802], [7.941, 1.759, 14.324], [2.968, 4.295, 18.056], [8.169, 9.735, 16.46], [6.216, 10.283, 16.954], [4.156, 8.906, 12.991], [4.124, 2.912, 16.605], [3.962, 6.874, 13.478], [4.857, 7.37, 15.351], [2.445, 3.601, 15.565], [1.278, 9.84, 16.225], [7.809, 4.697, 14.978], [10.06, 7.608, 15.558], [0.904, 9.672, 14.089], [0.381, 2.302, 14.019], [6.393, 5.975, 16.026], [3.787, 7.164, 17.8], [7.722, 2.908, 16.106]]}, "run_times": ["melt and quench of 2 cells with the learned potential PET-MAD, 64 runs (163 atoms): 2,043 to 5,865 s each on 4 vCPUs (AMD EPYC, Intel Xeon).", "r²SCAN relaxation, 128 runs (163 atoms): 87 to 713 s each on 16 vCPUs (AMD EPYC, Intel Xeon).", "HSE06 single point, 4 runs (163 atoms): 634 to 851 s each on 16 vCPUs (AMD EPYC, Intel Xeon)."]}